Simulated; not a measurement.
{"formula": "WMo", "space_group": "C2/m", "property": "orbital make-up of the electronic states", "method": {"name": "r²SCAN, with Löwdin's projections of the states", "program": "our DFT code", "known_error": "In our tests on 61 crystals, our DFT code and VASP agreed within 0.05 eV on a centre and 1 point on a share nine times in ten, but another choice of orbitals often changes a share by 10 to 60% of itself, and typically moves a centre by 0.1 eV, or by 0.3 for an early metal's d and 0.7 for a metal's p."}, "notes": ["Our DFT code projects the states on free atoms' orbitals, made orthogonal by Löwdin's method, and our own script averages over energy, so counts and shares are approximate.", "A shell's centre is the mean energy of the middle 80% of its filled states, over all its element's atoms, and its marks are the means around their 10% and 90% points. Its count includes its share of the bonds, so a formally empty shell has one too.", "Energies are from the Fermi level, and states are counted down to −17 eV. A shell may have gaps between its marks, so its centre is a mean and needn't be a level. Weight in a distant band can pull a mark far out, and the centre too.", "Densities of states are of both spins, and are converged to about 5%, except beside narrow peaks and in dips. Those at the Fermi level are averaged over about 0.1 eV, so beside a steep edge they take in its tail.", "The rest of the states lies in shells that aren't named, such as most elements' outer s, or in no orbital, as between the atoms. Most metals' empty p shells aren't projected on, so their neighbours' counts and shares take in part of that weight.", "These states are calculated without spin–orbit coupling, which would split W 5d."], "structure": {"cell": {"a": 9.993, "b": 3.159, "c": 6.322, "beta": 108.42}, "sites": [["W", "2a", 0, 0, 0], ["W", "4i", 0.3327, 0, 0.1671], ["Mo", "2c", 0, 0, 0.5], ["Mo", "4i", 0.3339, 0, 0.6665]], "relaxed_in": "r²SCAN", "starting_structure": "a calculated one from the Alexandria database"}, "values": {"filled_shells": {"W 5d": {"electrons_per_atom": 4.9, "centre_eV": -3.17, "lower_mark_eV": -5.2, "upper_mark_eV": -1.3}, "Mo 4d": {"electrons_per_atom": 5.2, "centre_eV": -3.06, "lower_mark_eV": -5.1, "upper_mark_eV": -1.2}}, "states_at_the_fermi_level_per_eV_per_atom": 0.43, "mean_states_per_eV_per_atom_in_ranges_from_the_fermi_level": {"−1.5 to 0 eV": 0.5, "−0.3 to 0 eV": 0.43, "0 to 0.3 eV": 0.55, "0 to 1.5 eV": 0.8}, "shares_at_the_fermi_level_percent": {"Mo 4d": 47, "W 5d": 39, "the rest": 14}, "states_at_the_fermi_level_per_eV_per_atom_of_its_element": {"W 5d": 0.34, "Mo 4d": 0.41}}, "ground_state": {"method": "r²SCAN", "program": "our DFT code", "energy_above_hull_meV_per_atom": 12, "magnetic_order": "none"}, "notes_on_the_results": {"notes": ["Within 1.5 eV of the Fermi level the density of states, per eV and atom and averaged over about 0.1 eV, is highest (1.12) at the upper end of that range. Within 1.5 eV of the Fermi level it is lowest (0.39) at −0.65 eV.", "The remaining notes are on the crystal's structure and ground state.", "The crystal lies 12 meV per atom above another structure of this formula, one from OQMD in space group Pm-3m."]}, "run_times": {"this_property": ["Our DFT code, r²SCAN single point with density of states (6 atoms, 864 k-points, 5,324-point k-mesh for the density of states): 41 s on 16 vCPUs (AMD EPYC)."]}}